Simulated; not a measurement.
{"formula": "Y3Ru2Sn", "space_group": "P4/mmm", "property": "relaxed structure and formation energy", "method": {"name": "r²SCAN", "program": "dft", "known_error": "On alloys and other crystals with few anions or none in our tests, it missed measured formation enthalpies by 0.05 eV per atom and volumes by 1.5% on average. Its competing phases and elements may have used any of our builds. Put on one zero, their energies agreed within 0.13 meV per atom in nine of ten, but about one magnetic run in fifty ended in another state."}, "notes": ["A learned potential took the relaxation's first steps, and DFT finished it. No distortion of lower symmetry was looked for, except any that an order of spins or orbitals brings, so the crystal may be unstable against one.", "The values with spin–orbit coupling rest on a further run, with no atom moved. All the others leave it out.", "The hull is built from a list of measured and predicted phases of these elements, in the same method. Most of those were relaxed by a learned potential and then loosely by DFT, which in a few left the potential's cell as it was.", "In our tests the cohesive energies of 22 transition metals missed by 0.4 eV per atom on average, and a compound carries its elements' errors in proportion.", "The states at the Fermi level are averaged over about 0.1 eV.", "A label such as Y1 counts that element's sites, in the structure's order.", "The formation energy is relative to hcp Y (ferromagnetic in r²SCAN, unlike the real metal; the moments lower that metal by about 40 meV per Y atom), hcp Ru and grey Sn.", "Our list of phases has no other structure of this formula, so none was compared.", "r²SCAN puts grey tin, the reference for Sn, about 0.1 eV per atom too far below white tin, the metal (against the real difference in Mehl et al., arXiv:2010.07168). So a metal's formation energy can be about 0.1 eV too high for each Sn atom, as our fit to measured intermetallics also finds, with a wide scatter. That changes its energy above the hull only where elemental Sn is a competing phase."], "structure": {"cell": {"a": 3.496, "c": 10.729}, "sites": [["Y", "1a", 0, 0, 0], ["Y", "2g", 0, 0, 0.3043], ["Ru", "2h", 0.5, 0.5, 0.1587], ["Sn", "1d", 0.5, 0.5, 0.5]], "relaxed_in": "r²SCAN", "before_relaxation": {"source": "a calculated one from the Alexandria database", "space_group": "P4/mmm", "cell": {"a": 3.473, "c": 11.062}, "sites": [["Y", "1a", 0, 0, 0], ["Y", "2g", 0, 0, 0.3005], ["Ru", "2h", 0.5, 0.5, 0.1565], ["Sn", "1d", 0.5, 0.5, 0.5]]}}, "values": {"formation_energy_eV_per_atom": -0.476, "energy_above_hull_meV_per_atom": 87, "cohesive_energy_eV_per_atom": 5.18, "band_gap_eV": 0.0, "states_at_fermi_level_per_eV_per_atom": 0.4, "unenhanced_sommerfeld_coefficient_mJ_per_K2_per_mol_of_atoms": 0.95, "density_g_per_cm3": 7.44, "volume_Å3_per_atom": 21.85, "magnetic_order": "none", "formation_energy_with_spin_orbit_eV_per_atom": -0.476, "band_gap_with_spin_orbit_eV": 0.0, "states_at_fermi_level_with_spin_orbit_per_eV_per_atom": 0.4, "dimensions_of_bonding": 3, "is_polar": false, "nearest_neighbours_Å": {"Y–Ru": 2.92, "Y–Sn": 3.24}, "neighbours": {"Y1": "8 Ru at 3.00 Å and 6 Y (2 at 3.27 and 4 at 3.50 Å)", "Y2": "4 Ru at 2.92 Å, 4 Sn at 3.24 Å and 5 Y (1 at 3.27 and 4 at 3.50 Å)", "Ru": "8 Y (4 at 2.92 and 4 at 3.00 Å), 5 Ru (1 at 3.41 and 4 at 3.50 Å) and 1 Sn at 3.66 Å", "Sn": "8 Y at 3.24 Å, 4 Sn at 3.50 Å and 2 Ru at 3.66 Å"}, "lowest_mixture_of_other_formulas": [{"formula": "YRu2", "space_group": "P6_3/mmc", "share_of_atoms": 0.429, "formation_energy_eV_per_atom": -0.314, "structure_is_from": "the Materials Project"}, {"formula": "Y5RuSn2", "space_group": "Pnma", "share_of_atoms": 0.381, "formation_energy_eV_per_atom": -0.692, "structure_is_by_analogy": true}, {"formula": "Y5Sn3", "space_group": "P6_3/mcm", "share_of_atoms": 0.191, "formation_energy_eV_per_atom": -0.866, "structure_is_from": "the Materials Project"}], "energy_above_that_mixture_meV_per_atom": 87}, "notes_on_the_results": {"notes": ["No lower state came from starting with parallel or opposed spins."]}, "run_times": {"relaxation_and_ground_state": ["The learned potential PET-MAD, first guess at the structure, which DFT may not use (6 atoms): 11 s on 4 vCPUs (AMD EPYC).", "r²SCAN single point, 11 runs: from 6 s (6 atoms, 256 k-points, light settings) to 26 s (12 atoms, 128 k-points, spin-polarised, light settings) on 4 vCPUs, summing to 2.7 min.", "r²SCAN relaxation (6 atoms, 288 k-points, 5 steps): 17 s on 4 vCPUs (AMD EPYC).", "r²SCAN relaxation (6 atoms, 726 k-points, 5 steps): 14 s on 16 vCPUs (AMD EPYC).", "r²SCAN single point with band energies (6 atoms, 324 k-points, bands at 175 k-points): 15 s on 4 vCPUs (Intel Xeon).", "r²SCAN single point with density of states (6 atoms, 144 k-points, 1,152-point k-mesh for the density of states): 16 s on 4 vCPUs (AMD EPYC).", "r²SCAN+SOC single point with density of states (6 atoms, 144 k-points, 1,152-point k-mesh for the density of states): 10 s on 16 vCPUs (AMD EPYC).", "Together these used 21 vCPU-minutes."]}}